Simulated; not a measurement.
{"material": "amorphous Ge₃₄Te₄₀Se₂₆", "nominal_atomic_percent": {"Ge": 34.0, "Se": 26.0, "Te": 40.0}, "how_its_cells_were_made": "A learned potential (a NEP) cooled 6 melts of about 100 atoms (starting temperature 1200 K) at 0.7 K/ps, under 0.3 GPa, and another, PET-MAD, annealed them. VASP, in r²SCAN+rVV10 without spin, then relaxed each glass's atoms and volume at 0 K. The melts were cooled under a load, which was chosen to bring six trial glasses near their measured densities. So fast a quench leaves more disorder than a real glass has, and the composition may really crystallise or unmix.", "cell": "Number 3 of 6. One cell's values scatter about the glass's.", "atoms_in_the_cell": {"Ge": 34, "Se": 26, "Te": 40}, "structure": {"method": "A learned potential's quench, last relaxed in r²SCAN+rVV10 by our DFT code.", "cubic_cell_side_angstrom": 14.712, "positions_angstrom": {"Ge": [[0.52, 14.36, 12.17], [1.79, 4.06, 8.66], [6.78, 12.5, 10.38], [12.07, 0.34, 6.32], [9.48, 9.67, 10.6], [0.91, 4.25, 0.45], [3.99, 6.4, 8.16], [1.07, 8.97, 5.58], [2.87, 9.95, 13.61], [14.27, 12.21, 5.75], [4.8, 2.48, 5.78], [14.35, 11.27, 12.99], [10.86, 3.76, 3.68], [0.82, 0.91, 6.89], [3.51, 12.33, 12.54], [2.66, 12.27, 4.91], [11.0, 13.04, 2.9], [4.89, 3.35, 1.81], [10.88, 2.99, 11.56], [7.94, 6.1, 12.39], [12.83, 9.82, 7.86], [6.94, 14.01, 4.24], [4.36, 12.09, 1.3], [10.89, 7.47, 3.8], [12.96, 9.77, 11.62], [9.26, 1.4, 2.42], [14.57, 7.09, 8.51], [14.05, 5.51, 11.87], [4.3, 9.77, 7.26], [8.38, 1.11, 9.87], [6.08, 8.68, 12.95], [7.0, 10.9, 13.81], [9.64, 9.52, 1.89], [3.32, 0.73, 0.51]], "Se": [[9.53, 3.64, 1.65], [14.28, 4.63, 9.48], [4.96, 11.05, 10.83], [7.46, 7.29, 14.42], [12.24, 11.14, 9.78], [9.11, 1.52, 12.12], [12.08, 11.03, 6.0], [5.81, 3.52, 7.84], [4.15, 9.77, 0.97], [0.52, 10.03, 7.71], [7.33, 8.01, 10.93], [12.11, 7.63, 8.27], [13.8, 0.89, 10.75], [7.72, 10.75, 1.4], [0.64, 9.73, 14.49], [6.94, 0.69, 2.3], [10.44, 14.54, 1.13], [9.99, 1.76, 4.68], [2.3, 13.18, 1.07], [3.42, 8.49, 9.05], [3.42, 8.8, 5.26], [3.43, 5.07, 10.05], [9.4, 9.23, 4.26], [5.83, 12.98, 14.29], [1.11, 12.14, 11.24], [2.3, 1.75, 8.58]], "Te": [[3.54, 12.23, 7.41], [13.03, 4.7, 0.54], [10.22, 7.03, 1.31], [13.7, 2.64, 6.2], [6.04, 4.28, 12.25], [2.46, 5.18, 6.4], [0.92, 1.75, 1.16], [1.89, 5.98, 2.16], [1.78, 4.81, 12.79], [6.77, 9.22, 6.94], [14.58, 6.73, 5.07], [0.23, 8.12, 11.05], [5.97, 0.24, 10.33], [5.52, 6.22, 4.28], [2.06, 0.15, 4.7], [13.68, 13.51, 14.11], [10.87, 8.96, 12.88], [8.67, 3.23, 8.37], [6.48, 6.15, 7.34], [4.59, 6.12, 1.5], [10.53, 5.53, 12.15], [9.96, 13.91, 9.05], [10.54, 5.59, 5.52], [6.68, 2.87, 14.49], [3.72, 7.52, 12.84], [0.51, 10.48, 3.56], [5.28, 11.96, 3.76], [13.21, 14.03, 3.92], [13.38, 8.2, 3.0], [6.6, 3.68, 4.0], [13.12, 2.44, 12.85], [2.86, 0.74, 12.5], [13.41, 3.49, 3.17], [11.4, 2.72, 9.04], [6.39, 0.4, 6.44], [8.77, 11.94, 12.1], [8.13, 11.92, 8.2], [11.78, 10.97, 1.46], [14.03, 13.84, 8.03], [9.22, 12.87, 4.83]]}}, "density": {"method": "The volume that VASP's r²SCAN+rVV10 gave after the learned potential's quench.", "known_error": "It was about 4% under the measured density in 32 chalcogenide glasses and films.", "g_per_cm3": 5.02}, "thermal_conductivity": {"method": "Calculated by the harmonic theory of Allen and Feldman, in r²SCAN+rVV10 without spin, by our plane-wave PAW DFT code. That relaxed the cell's atoms again at its volume, to 0.003 eV/Å, and found its force constants by perturbation theory, at 300 eV and Γ. They were interpolated to 4×4×4 wavevectors. The long-ranged forces of the Born charges are left out in this cell, where the filled and empty levels at that k-point, which may be a defect's, lie within 0.5 eV, and the levels there are smeared by 0.05 eV. A mode's diffusivity sums its couplings to the others by the heat flux, and we gave that sum's delta function a Gaussian's standard deviation of 0.33 meV, which is four spacings of the lower half of the modes. The modes have Bose–Einstein statistics, and the structure is frozen at every temperature. Anharmonicity, the long free paths of sound waves, any electrons' heat and a film's interfaces are left out.", "known_error": "It usually reads low, and it failed its check on changes. For about 35 chalcogenide glasses and films at room temperature, it gave a median of about 0.75 of the measured value, and 0.6 to 1.15 for eight in ten. Most bulk selenides read about 0.7, as did Ge₂Sb₂Te₅, the best-measured film, while one laboratory's films and two Te-rich glasses mostly read high. It followed the changes among bulk Ge–Ga–Se glasses, but among like tellurides it did worse than assuming none. Other temperatures are unchecked, and many such glasses soften or crystallise below 600 K.", "at_300_k_w_per_m_k": 0.143, "along_x_y_and_z_at_300_k_w_per_m_k": [0.14, 0.177, 0.112], "by_temperature_w_per_m_k": {"100 K": 0.134, "150 K": 0.139, "200 K": 0.142, "250 K": 0.143, "300 K": 0.143, "400 K": 0.144, "500 K": 0.144, "600 K": 0.144}}, "run_times": ["r²SCAN+rVV10 relaxation, perturbation theory and Allen–Feldman sums in our DFT code (100 atoms): 1,115 s on 16 vCPUs (AMD EPYC)."]}